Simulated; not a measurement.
{"formula": "Ca4BiSbO", "space_group": "I4mm", "property": "relaxed structure and formation energy", "method": {"name": "r²SCAN+rVV10", "program": "our DFT code", "known_error": "On compounds with a large volume per atom in our tests, it missed measured formation enthalpies by 0.06 eV per atom and volumes by 1.7% on average. Its competing phases and elements may have used one too. Put on one zero, their energies agreed within 0.13 meV per atom in nine of ten, but about one magnetic run in fifty ended in another state."}, "notes": ["A learned potential took the relaxation's first steps, and DFT finished it. No distortion of lower symmetry was looked for, except any that an order of spins or orbitals brings, so the crystal may be unstable against one.", "The values with spin–orbit coupling rest on a further run, with no atom moved. All the others leave it out. In our tests on six compounds, our DFT code and VASP differed by 0.01 eV per atom on average in the coupling's effect on the formation energy.", "The hull is built from a list of measured and predicted phases of these elements, in the same method. Most of those were relaxed by a learned potential and then loosely by DFT, which in a few left the potential's cell as it was.", "Without spin–orbit coupling, which lowers free atoms of Tl, Pb, Bi and Po, the cohesive energy is too high.", "A label such as Ca1 counts that element's sites, in the structure's order.", "Our list of phases has no other structure of this formula, so none was compared.", "Without spin–orbit coupling, the gap in r²SCAN+rVV10 of a compound of Pb, Bi or Po can be far wider than the real one, as it is in PbTe and Bi₂Te₃.", "With spin–orbit coupling a gap in r²SCAN+rVV10 is usually too narrow, so it needn't be nearer the real one than the gap without."], "structure": {"cell": {"a": 4.687, "c": 16.396}, "sites": [["Ca", "2a", 0, 0, 0], ["Ca", "2a", 0, 0, 0.3306], ["Ca", "4b", 0, 0.5, 0.1594], ["Bi", "2a", 0, 0, 0.8015], ["Sb", "2a", 0, 0, 0.5223], ["O", "2a", 0, 0, 0.1531]], "relaxed_in": "r²SCAN+rVV10", "before_relaxation": {"source": "a calculated one from the Alexandria database", "space_group": "I4mm", "cell": {"a": 4.73, "c": 16.679}, "sites": [["Ca", "2a", 0, 0, 0], ["Ca", "2a", 0, 0, 0.3328], ["Ca", "4b", 0, 0.5, 0.1577], ["Bi", "2a", 0, 0, 0.8007], ["Sb", "2a", 0, 0, 0.5214], ["O", "2a", 0, 0, 0.1479]]}}, "values": {"formation_energy_eV_per_atom": -1.819, "energy_above_hull_meV_per_atom": 0, "cohesive_energy_eV_per_atom": 4.25, "band_gap_eV": 1.21, "gap_is_direct": false, "least_direct_gap_eV": 1.48, "density_g_per_cm3": 4.68, "volume_Å3_per_atom": 25.72, "magnetic_order": "none", "formation_energy_with_spin_orbit_eV_per_atom": -1.808, "band_gap_with_spin_orbit_eV": 0.82, "least_direct_gap_with_spin_orbit_eV": 1.1, "dimensions_of_bonding": 3, "is_polar": true, "nearest_neighbours_Å": {"Ca–O": 2.35, "Ca–Sb": 3.14, "Ca–Bi": 3.25}, "neighbours": {"Ca1": "1 O at 2.51 Å, 1 Bi at 3.25 Å and 4 Sb at 3.33 Å", "Ca2": "1 O at 2.91 Å, 1 Sb at 3.14 Å and 4 Bi at 3.35 Å", "Ca3": "2 O at 2.35 Å (175° apart), 2 Sb at 3.25 Å, 2 Bi at 3.31 Å and 4 Ca at 3.31 Å", "Bi": "9 Ca (1 at 3.25, 4 at 3.31 and 4 at 3.35 Å)", "Sb": "9 Ca (1 at 3.14, 4 at 3.25 and 4 at 3.33 Å)", "O": "6 Ca (4 at 2.35, 1 at 2.51 and 1 at 2.91 Å) [OCa₆ octahedron, uneven bonds]"}, "lowest_mixture_of_other_formulas": [{"formula": "Ca4Bi2O", "space_group": "I4/mmm", "share_of_atoms": 0.5, "formation_energy_eV_per_atom": -1.757, "structure_is_from": "the Materials Project"}, {"formula": "Ca4Sb2O", "space_group": "I4/mmm", "share_of_atoms": 0.5, "formation_energy_eV_per_atom": -1.881, "structure_is_from": "the Materials Project"}], "energy_above_that_mixture_meV_per_atom": 0}, "notes_on_the_results": {"notes": ["The formation energy is relative to fcc Ca, rhombohedral Bi, rhombohedral Sb and O₂ molecules.", "No moments survive from a start with parallel spins.", "The band gap is indirect, from Γ to the zone-boundary point k = (0, 0, 1). The least direct gap lies at a point near k = (0, 0, 0.56). Here k is in the reciprocal axes of the conventional cell."]}, "run_times": {"relaxation_and_ground_state": ["The learned potential PET-MAD, first guess at the structure, which DFT may not use (7 atoms): 12 s on 4 vCPUs (AMD EPYC).", "Our DFT code, r²SCAN+rVV10 single point, 3 runs (7 atoms): from 6 s (36 k-points) to 13 s (75 k-points, spin-polarised) on 4 vCPUs (AMD EPYC), summing to 31 s.", "Our DFT code, r²SCAN+rVV10 relaxation (7 atoms, 75 k-points, 6 steps): 15 s on 4 vCPUs (AMD EPYC).", "Our DFT code, r²SCAN+rVV10 single point with band energies, 4 runs (7 atoms, 75 k-points): from 9 s (bands at 6 k-points) to 17 s (bands at 55 k-points) on 4 vCPUs (AMD EPYC), summing to 46 s.", "Our DFT code, r²SCAN+rVV10+SOC single point with band energies (7 atoms, 36 k-points, bands at 9 k-points): 17 s on 4 vCPUs (AMD EPYC).", "Our DFT code, r²SCAN+rVV10+SOC single point with band energies (7 atoms, 36 k-points, with a search for the band edges over many further k-points): 9 s on 16 vCPUs (AMD EPYC).", "Together these used 10 vCPU-minutes."]}}